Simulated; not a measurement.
{"formula": "LaMgAuP2", "space_group": "P3m1", "property": "large polarons", "method": {"name": "r²SCAN, by Fröhlich's model and Feynman's solution of it, from the band masses, the Born charges and the vibrations at Γ", "program": "dft", "known_error": "In our tests on six simple semiconductors and halides, the electrons' coupling lay within 20% of the value that follows from measurements in five (listed by Devreese, arXiv:cond-mat/0004497) and was half of it in CuCl (whose measured phonon we took from memory), and holes, edges of d or f bands and compounds of Pb, Bi or Po weren't tested."}, "notes": ["Spin–orbit coupling is left out. Where an edge is made of the levels of Au, other than s levels, it can change that carrier's mass severalfold, and the other values change with the mass.", "Masses are in electron masses, at the polar phonons' energy from each band edge, and α is the Fröhlich coupling. The model leaves out short-range forces, which can trap a carrier whatever its α."], "caution": "Some of these results are doubtful; see the notes after them.", "values": {"electron_frohlich_coupling": 0.456, "electron_polaron_binding_meV": 15, "electron_polaron_mass_m_e": 0.52, "hole_frohlich_coupling": 0.373, "hole_polaron_binding_meV": 12, "hole_polaron_mass_m_e": 0.41, "mean_longitudinal_polar_phonon_meV": 33}, "structure": {"cell": {"a": 4.243, "c": 6.985}, "sites": [["La", "1a", 0, 0, 0], ["Mg", "1b", "1/3", "2/3", 0.4005], ["Au", "1c", "2/3", "1/3", 0.664], ["P", "1b", "1/3", "2/3", 0.7658], ["P", "1c", "2/3", "1/3", 0.2674]], "relaxed_in": "r²SCAN", "starting_structure": "a calculated one, made by putting other elements into a structure from the Materials Project or the Crystallography Open Database and relaxing it with the learned potential PET-OMat"}, "ground_state": {"method": "r²SCAN", "program": "dft", "energy_above_hull_meV_per_atom": 0, "magnetic_order": "none"}, "notes_on_the_results": {"notes": ["ε∞ is 13.82 and ε₀ is 23.1, and 1/ε∞ − 1/ε₀, as a mean over directions, is 0.0290. The longitudinal polar modes that screen most lie between 24 and 43 meV.", "Electrons, at L: the conductivity mass is 0.47, and α uses ⟨√m⟩² = 0.59. Summed over the polar modes, α is 0.46, and with a mean phonon of 33 meV the length √(ħ/2mω) is 13.9 Å. The polaron is bound by 15.3 meV, and its mass is 0.52. With the band's anisotropy, the coupling is taken to add to the polaron's mass as α = 0.60 would in a round band. By direction and band, the masses run from about 0.25 to 3.7 or more, so one mass stands for them only roughly.", "Holes, at Γ: the conductivity mass is 0.39, and α uses ⟨√m⟩² = 0.39, over 2 bands. Summed over the polar modes, α is 0.37, and with a mean phonon of 33 meV the length √(ħ/2mω) is 17.2 Å. The polaron is bound by 12.4 meV, and its mass is 0.41. By direction and band, the masses run from about 0.17 to 1.1 or more, so one mass stands for them only roughly.", "With so narrow a calculated gap, ε∞ and a light band's mass can be far off, and the polarons' values with them.", "The remaining notes are on the crystal's structure and ground state.", "At its size, the gap in r²SCAN is typically 20 to 40% too narrow, by our tests, and can be under half the real one."]}, "run_times": {"this_property": ["r²SCAN DFPT Γ-point phonons, permittivity and Born charges with their ground state (5 atoms, 243 k-points, 576-point k-mesh for the density and further k-points of its own for the field's response): 50 s on 16 vCPUs (Intel Xeon).", "r²SCAN single point with band energies, 2 runs (5 atoms, 243 k-points): 9 s (bands at 98 k-points) and 18 s (bands at 56 k-points) on 4 vCPUs.", "Together these used 15 vCPU-minutes."]}}